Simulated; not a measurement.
{"formula": "PN2H", "space_group": "P2_12_12_1", "property": "infrared spectrum", "method": {"name": "r²SCAN, from the harmonic vibrations at Γ and the Born charges", "program": "dft", "known_error": "In our tests of r²SCAN on 200 measured infrared and Raman lines of 41 crystals, half of the frequencies were within 1.6% and nine in ten within 7%, soft ones worst, but no intensity was compared with a measurement."}, "notes": ["By symmetry, the optical modes are 12A, seen in Raman spectra alone; and 11B1 + 11B2 + 11B3, seen in both Raman and infrared spectra.", "Only a few kinds of bond are examined in naming a mode's motion, so it may also stretch others.", "The lines are at their harmonic, transverse frequencies. Stability away from Γ wasn't calculated. Intensities are areas, averaged over directions and for a mole of the formula as it's written. A relative one has the largest as 100, and is null where symmetry forbids the line. Brackets give the direction of the field that is absorbed. Only the main shares of the kinetic energy are given.", "Harmonic stretches of bonds to H lie several per cent above the real ones.", "The remaining notes are on the crystal's structure and ground state.", "The gap in r²SCAN is typically 20 to 30% too narrow, by our tests."], "structure": {"cell": {"a": 4.682, "b": 4.697, "c": 7.045}, "sites": [["P", "4a", 0.0191, 0.2395, 0.3849], ["N", "4a", 0.1473, 0.4827, 0.2359], ["N", "4a", 0.2134, 0.8986, 0.9894], ["H", "4a", 0.1467, 0.5492, 0.6944]], "relaxed_in": "r²SCAN", "starting_structure": "a calculated one from the Materials Project"}, "values": {"infrared_active_lines": 33, "strongest_line_cm-1": 1173, "its_intensity_km_per_mol": 1033, "total_intensity_km_per_mol": 4413, "highest_polar_longitudinal_frequency_cm-1": 3444, "lines": [{"frequency_cm-1": 98, "symmetry": "A", "relative_intensity": null, "raman_active": true, "kinetic_energy": "N 71%, P 26%"}, {"frequency_cm-1": 111, "symmetry": "A", "relative_intensity": null, "raman_active": true, "kinetic_energy": "N 63%, P 27%", "motion": "shifts NH groups"}, {"frequency_cm-1": 254, "symmetry": "B3 (∥ a)", "relative_intensity": 6, "raman_active": true, "kinetic_energy": "N 93%"}, {"frequency_cm-1": 258, "symmetry": "B2 (∥ b)", "relative_intensity": 0, "raman_active": true, "kinetic_energy": "N 84%", "motion": "shifts NH groups"}, {"frequency_cm-1": 334, "symmetry": "B3 (∥ a)", "relative_intensity": 0, "raman_active": true, "kinetic_energy": "N 63%, P 33%"}, {"frequency_cm-1": 342, "symmetry": "B2 (∥ b)", "relative_intensity": 0, "raman_active": true, "kinetic_energy": "N 53%, P 37%"}, {"frequency_cm-1": 376, "symmetry": "A", "relative_intensity": null, "raman_active": true, "kinetic_energy": "N 50%, P 47%"}, {"frequency_cm-1": 378, "symmetry": "B1 (∥ c)", "relative_intensity": 0, "raman_active": true, "kinetic_energy": "N 71%, P 27%"}, {"frequency_cm-1": 390, "symmetry": "B1 (∥ c)", "relative_intensity": 1, "raman_active": true, "kinetic_energy": "N 73%"}, {"frequency_cm-1": 413, "symmetry": "A", "relative_intensity": null, "raman_active": true, "kinetic_energy": "N 52%, P 44%"}, {"frequency_cm-1": 434, "symmetry": "B1 (∥ c)", "relative_intensity": 2, "raman_active": true, "kinetic_energy": "N 38%, P 36%, H 26%"}, {"frequency_cm-1": 441, "symmetry": "B2 (∥ b)", "relative_intensity": 0, "raman_active": true, "kinetic_energy": "H 58%, P 23%, N 19%", "motion": "turns NH groups"}, {"frequency_cm-1": 443, "symmetry": "A", "relative_intensity": null, "raman_active": true, "kinetic_energy": "H 78%, P 16%", "motion": "turns NH groups"}, {"frequency_cm-1": 466, "symmetry": "B3 (∥ a)", "relative_intensity": 0, "raman_active": true, "kinetic_energy": "N 70%, H 22%", "motion": "shifts NH groups"}, {"frequency_cm-1": 481, "symmetry": "B1 (∥ c)", "relative_intensity": 10, "raman_active": true, "kinetic_energy": "N 54%, H 42%"}, {"frequency_cm-1": 504, "symmetry": "B3 (∥ a)", "relative_intensity": 5, "raman_active": true, "kinetic_energy": "H 51%, N 30%, P 19%"}, {"frequency_cm-1": 515, "symmetry": "B1 (∥ c)", "relative_intensity": 21, "raman_active": true, "kinetic_energy": "N 54%, P 29%, H 17%"}, {"frequency_cm-1": 524, "symmetry": "B2 (∥ b)", "relative_intensity": 21, "raman_active": true, "kinetic_energy": "P 50%, N 45%"}, {"frequency_cm-1": 545, "symmetry": "A", "relative_intensity": null, "raman_active": true, "kinetic_energy": "N 83%"}, {"frequency_cm-1": 550, "symmetry": "B2 (∥ b)", "relative_intensity": 2, "raman_active": true, "kinetic_energy": "N 71%, H 19%"}, {"frequency_cm-1": 563, "symmetry": "B3 (∥ a)", "relative_intensity": 3, "raman_active": true, "kinetic_energy": "P 58%, N 23%, H 20%"}, {"frequency_cm-1": 595, "symmetry": "A", "relative_intensity": null, "raman_active": true, "kinetic_energy": "N 59%, P 36%", "motion": "shifts NH groups"}, {"frequency_cm-1": 698, "symmetry": "B3 (∥ a)", "relative_intensity": 2, "raman_active": true, "kinetic_energy": "N 64%, P 34%"}, {"frequency_cm-1": 729, "symmetry": "B2 (∥ b)", "relative_intensity": 0, "raman_active": true, "kinetic_energy": "N 72%, P 24%", "motion": "shifts NH groups"}, {"frequency_cm-1": 794, "symmetry": "A", "relative_intensity": null, "raman_active": true, "kinetic_energy": "P 52%, N 46%", "motion": "stretches P–N"}, {"frequency_cm-1": 845, "symmetry": "B3 (∥ a)", "relative_intensity": 29, "raman_active": true, "kinetic_energy": "P 51%, N 46%", "motion": "stretches P–N"}, {"frequency_cm-1": 864, "symmetry": "B1 (∥ c)", "relative_intensity": 0, "raman_active": true, "kinetic_energy": "P 55%, N 43%", "motion": "stretches P–N"}, {"frequency_cm-1": 868, "symmetry": "B2 (∥ b)", "relative_intensity": 24, "raman_active": true, "kinetic_energy": "P 63%, N 33%", "motion": "stretches P–N"}, {"frequency_cm-1": 922, "symmetry": "A", "relative_intensity": null, "raman_active": true, "kinetic_energy": "N 67%, P 18%", "motion": "shifts NH groups"}, {"frequency_cm-1": 936, "symmetry": "B2 (∥ b)", "relative_intensity": 32, "raman_active": true, "kinetic_energy": "N 67%, P 21%", "motion": "shifts NH groups"}, {"frequency_cm-1": 947, "symmetry": "B1 (∥ c)", "relative_intensity": 33, "raman_active": true, "kinetic_energy": "N 73%", "motion": "shifts NH groups"}, {"frequency_cm-1": 988, "symmetry": "B1 (∥ c)", "relative_intensity": 4, "raman_active": true, "kinetic_energy": "P 64%, N 33%", "motion": "stretches P–N"}, {"frequency_cm-1": 1005, "symmetry": "B3 (∥ a)", "relative_intensity": 2, "raman_active": true, "kinetic_energy": "N 58%, H 23%, P 19%", "motion": "shifts NH groups"}, {"frequency_cm-1": 1162, "symmetry": "A", "relative_intensity": null, "raman_active": true, "kinetic_energy": "N 76%, P 23%", "motion": "stretches P–N"}, {"frequency_cm-1": 1173, "symmetry": "B3 (∥ a)", "relative_intensity": 100, "raman_active": true, "kinetic_energy": "N 80%, P 19%", "motion": "stretches P–N"}, {"frequency_cm-1": 1181, "symmetry": "B1 (∥ c)", "relative_intensity": 33, "raman_active": true, "kinetic_energy": "N 94%", "motion": "stretches P–N"}, {"frequency_cm-1": 1251, "symmetry": "B2 (∥ b)", "relative_intensity": 1, "raman_active": true, "kinetic_energy": "N 82%", "motion": "stretches P–N"}, {"frequency_cm-1": 1347, "symmetry": "B1 (∥ c)", "relative_intensity": 19, "raman_active": true, "kinetic_energy": "H 86%", "motion": "turns NH groups"}, {"frequency_cm-1": 1351, "symmetry": "A", "relative_intensity": null, "raman_active": true, "kinetic_energy": "H 80%, N 19%", "motion": "turns NH groups"}, {"frequency_cm-1": 1363, "symmetry": "B2 (∥ b)", "relative_intensity": 16, "raman_active": true, "kinetic_energy": "H 76%, N 20%", "motion": "turns NH groups"}, {"frequency_cm-1": 1377, "symmetry": "B3 (∥ a)", "relative_intensity": 0, "raman_active": true, "kinetic_energy": "H 78%, N 19%", "motion": "turns NH groups"}, {"frequency_cm-1": 3414, "symmetry": "A", "relative_intensity": null, "raman_active": true, "kinetic_energy": "H 93%", "motion": "stretches N–H"}, {"frequency_cm-1": 3417, "symmetry": "B2 (∥ b)", "relative_intensity": 0, "raman_active": true, "kinetic_energy": "H 93%", "motion": "stretches N–H"}, {"frequency_cm-1": 3418, "symmetry": "B3 (∥ a)", "relative_intensity": 49, "raman_active": true, "kinetic_energy": "H 93%", "motion": "stretches N–H"}, {"frequency_cm-1": 3419, "symmetry": "B1 (∥ c)", "relative_intensity": 8, "raman_active": true, "kinetic_energy": "H 93%", "motion": "stretches N–H"}]}, "ground_state": {"method": "r²SCAN", "program": "dft", "energy_above_hull_meV_per_atom": 0, "magnetic_order": "none"}, "notes_on_the_results": {"notes": ["The Born charges, as means over directions and each element's atoms, are 3.87 for P, −2.14 for N and 0.41 for H. A line's dipole needn't follow from the mean Born charges, since their principal values run from −3.82 to −1.15 for N and from 0.18 to 0.74 for H."]}, "run_times": {"this_property": ["r²SCAN DFPT Γ-point phonons, permittivity and Born charges with their ground state (16 atoms, 72 k-points, further k-points of its own for the field's response): 18 s on 16 vCPUs (AMD EPYC)."]}}